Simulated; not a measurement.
{"formula": "Sr2Rh4GeBi3", "space_group": "P-4m2", "property": "relaxed structure and formation energy", "method": {"name": "r²SCAN", "program": "dft", "known_error": "On compounds other than oxides and halides in our tests, it missed measured formation enthalpies by 0.06 eV per atom and volumes by 1.6% on average. Its competing phases and elements may have used any of our builds. Put on one zero, their energies agreed within 0.13 meV per atom in nine of ten, but about one magnetic run in fifty ended in another state."}, "notes": ["The values with spin–orbit coupling rest on a further run, with no atom moved and the spins started along c. All the others leave it out. In our tests on four compounds of Pb, formation energies lay 0.12 eV per atom below measured enthalpies on average without the coupling, and 0.03 below with it.", "The hull is built from a list of measured and predicted phases of these elements, in the same method. Most of those were relaxed by a learned potential and then loosely by DFT, which in a few left the potential's cell as it was.", "In our tests the cohesive energies of 22 transition metals missed by 0.4 eV per atom on average, and a compound carries its elements' errors in proportion.", "Without spin–orbit coupling, which lowers free atoms of Tl, Pb, Bi and Po, the cohesive energy is too high.", "The states at the Fermi level are averaged over about 0.1 eV.", "A label such as Rh1 counts that element's sites, in the structure's order.", "The formation energy is relative to fcc Sr (ferromagnetic in r²SCAN, unlike the real metal; the moments lower that metal by about 8 meV per Sr atom), fcc Rh, diamond Ge and rhombohedral Bi.", "Our list of phases has no other structure of this formula, so none was compared."], "caution": "Some of these results are doubtful; see the notes after them.", "values": {"formation_energy_eV_per_atom": -0.497, "energy_above_hull_meV_per_atom": 96, "cohesive_energy_eV_per_atom": 4.1, "band_gap_eV": 0.0, "states_at_fermi_level_per_eV_per_atom": 0.58, "unenhanced_sommerfeld_coefficient_mJ_per_K2_per_mol_of_atoms": 1.37, "density_g_per_cm3": 9.39, "volume_Å3_per_atom": 22.76, "magnetic_order": "ferromagnetic", "kind_of_order_is_decided_in_this_method": false, "net_moment_μB_per_formula_unit": 0.47, "formation_energy_with_spin_orbit_eV_per_atom": -0.457, "band_gap_with_spin_orbit_eV": 0.0, "states_at_fermi_level_with_spin_orbit_per_eV_per_atom": 0.62, "dimensions_of_bonding": 3, "is_polar": false, "nearest_neighbours_Å": {"Rh–Bi": 2.62, "Rh–Ge": 2.62, "Sr–Ge": 3.49}, "neighbours": {"Sr": "2 Ge at 3.49 Å, 6 Bi (2 at 3.49 and 4 at 3.51 Å) and 8 Rh (4 at 3.51 and 4 at 3.61 Å)", "Rh1 and Rh2": "4 Bi at 2.71 Å, 4 Rh at 3.24 Å and 4 Sr at 3.61 Å", "Rh3": "2 Ge at 2.62 Å, 3 Bi (2 at 2.62 and 1 at 2.70 Å) and 4 Sr at 3.51 Å", "Ge": "4 Rh at 2.62 Å, 4 Bi at 3.24 Å and 4 Sr at 3.49 Å", "Bi1": "4 Rh at 2.62 Å, 4 Ge at 3.24 Å and 4 Sr at 3.49 Å", "Bi2": "5 Rh (1 at 2.70 and 4 at 2.71 Å) and 4 Sr at 3.51 Å"}, "lowest_mixture_of_other_formulas": [{"formula": "RhBi", "space_group": "P6_3/mmc", "share_of_atoms": 0.375, "formation_energy_eV_per_atom": -0.192, "structure_is_from": "the Materials Project"}, {"formula": "SrRh3Ge2", "space_group": "Imma", "share_of_atoms": 0.3, "formation_energy_eV_per_atom": -0.762, "structure_is_from": "our own calculations"}, {"formula": "Sr4Bi3", "space_group": "Pbam", "share_of_atoms": 0.263, "formation_energy_eV_per_atom": -1.114, "structure_is_by_analogy": true}, {"formula": "Rh", "share_of_atoms": 0.062}], "energy_above_that_mixture_meV_per_atom": 96}, "structure": {"cell": {"a": 4.583, "c": 10.836}, "sites": [["Sr", "2g", 0, 0.5, 0.2572], ["Rh", "1a", 0, 0, 0], ["Rh", "1b", 0.5, 0.5, 0], ["Rh", "2g", 0, 0.5, 0.6172], ["Ge", "1c", 0.5, 0.5, 0.5], ["Bi", "1d", 0, 0, 0.5], ["Bi", "2g", 0, 0.5, 0.8667]], "relaxed_in": "r²SCAN", "before_relaxation": {"source": "a guess, made by putting other elements into a known structure and scaling its cell", "space_group": "P-4m2", "cell": {"a": 4.574, "c": 11.036}, "sites": [["Sr", "2g", 0, 0.5, 0.2491], ["Rh", "1a", 0, 0, 0], ["Rh", "1b", 0.5, 0.5, 0], ["Rh", "2g", 0, 0.5, 0.6299], ["Ge", "1c", 0.5, 0.5, 0.5], ["Bi", "1d", 0, 0, 0.5], ["Bi", "2g", 0, 0.5, 0.8707]]}}, "notes_on_the_results": {"notes": ["DFT reaches this structure both by itself and after a learned potential has taken the relaxation's first steps. No distortion of lower symmetry was looked for, except any that an order of spins or orbitals brings, so the crystal may be unstable against one.", "The Sr₄Bi₃ in the mixture lies 25 meV per atom below a measured form, which is in space group I-43d (COD 4344124).", "The magnetic order is undecided, since the lowest states are too close to rank with confidence. DFT often gives a metal weak moments that the real one lacks, so this one's may not be real."]}, "run_times": {"relaxation_and_ground_state": ["The learned potential PET-MAD, first guess at the structure, which DFT may not use (10 atoms): 12 s on 4 vCPUs (AMD EPYC).", "r²SCAN single point, 7 runs: from 15 s (10 atoms, 144 k-points, light settings) to 93 s (20 atoms, 72 k-points, spin-polarised, light settings) on 4 vCPUs (AMD EPYC), summing to 4.6 min.", "r²SCAN single point, 10 runs (spin-polarised): from 18 s (10 atoms, 512 k-points) to 49 s (20 atoms, 256 k-points) on 16 vCPUs (AMD EPYC), summing to 6.2 min.", "r²SCAN relaxation, 2 runs (10 atoms, spin-polarised): 11 s (72 k-points, 4 steps) and 27 s (192 k-points, 5 steps) on 16 vCPUs (AMD EPYC).", "r²SCAN single point with band energies (10 atoms, 512 k-points, bands at 121 k-points, spin-polarised): 45 s on 16 vCPUs (AMD EPYC).", "r²SCAN single point with density of states (10 atoms, 147 k-points, 1,176-point k-mesh for the density of states, spin-polarised): 25 s on 16 vCPUs (AMD EPYC).", "r²SCAN+SOC single point with density of states (10 atoms, 147 k-points, 1,176-point k-mesh for the density of states): 49 s on 16 vCPUs (AMD EPYC).", "Together these used 2.7 vCPU-hours."]}}